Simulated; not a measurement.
{"material": "amorphous P₀.₈Y₀.₂O₂.₃ on 3C-SiC", "family": "amorphous insulators on silicon, germanium and other cubic channels", "design": {"channel": "3C-SiC", "host": "P", "guest": "Y", "share": 0.2, "nitrogen": 0}, "what": "one cell of amorphous P₀.₈Y₀.₂O₂.₃", "formula": "Y7O78P27", "method": "Quenched from the melt with the learned potential PET-MAD, which also gave the vibrations, and relaxed with its cell in r²SCAN (our DFT code). The gap with vibrations is from one snapshot, so its difference from the gap at rest is noisy. A gap is at Γ. It passes over one filled level for every 20 anions, and up to as many empty ones that are spread over fewer than ten atoms. The optical permittivity is from r²SCAN in VASP.", "check_against_measurements": {"summary": "This method failed its check, against internal photoemission from one group on 12 channels and photoemission from seven groups on silicon. Between channels, a change in the insulator's conduction edge over the channel's valence edge was 0.68 eV off (root mean square), where 0.5 was allowed and predicting no change gives 0.70. A change of insulator was 0.69 eV off for electrons, against 0.64, and 0.87 for holes, against 0.92. Without silica, both were about twice as far off as predicting no change. Against internal photoemission, the conduction edges of insulators other than silica lay 0.5 eV too low on silicon, on average, and 0.5 eV too high on germanium. Barriers for holes were 0.7 eV too high on average, and Al₂O₃'s and HfO₂'s on silicon 0.9 to 2.3 eV too high. Nine of the alloy channels weren't compared, SiGe among them. The channel's gap, which the barrier for electrons subtracts, is unchecked, as are the density, the permittivity and the bonds.", "properties": {}}, "caveats": ["By our own rule, a cell is partly crystallised if its cations' strongest Bragg peak is over half a perfect crystal's. Glassy ones have 0.15 to 0.4 of it, and some lie between.", "The hybrid's gaps of these glasses can miss those of real films by about 2 eV either way. Silica's is 9.9 eV against a measured 8.9 (Afanas'ev and Stesmans, 2000)."], "quench_ps": 14.4, "partly_crystallised": false, "density_g_cm3": 2.575, "optical_permittivity_zz": 2.26, "gap_ev": {"r2scan": 5.622, "hse06": 6.744, "dielectric_dependent_pbe0": 9.506, "dielectric_dependent_pbe0_with_vibrations": 8.997}, "cations": {"P": {"anions_around": 4.0, "median_bond_angstrom": 1.55}, "Y": {"anions_around": 6.0, "median_bond_angstrom": 2.261}}, "largest_force_left_ev_angstrom": 0.045, "structure_from_learned_potential": {"lattice_angstrom": [[12.065, 0.0, 0.0], [0.0, 12.065, 0.0], [0.0, 0.0, 12.065]], "sites_fractional": [["O", 0.4239, 0.1208, 0.9543], ["O", 0.071, 0.7326, 0.2388], ["O", 0.1905, 0.9264, 0.2825], ["P", 0.6831, 0.2501, 0.3552], ["P", 0.9271, 0.0531, 0.0783], ["O", 0.9251, 0.3112, 0.4461], ["O", 0.8291, 0.96, 0.0641], ["P", 0.2441, 0.4992, 0.2532], ["P", 0.2497, 0.5742, 0.4992], ["O", 0.3333, 0.9447, 0.8412], ["P", 0.827, 0.3668, 0.4983], ["O", 0.7238, 0.624, 0.9112], ["O", 0.8324, 0.4617, 0.8457], ["P", 0.1613, 0.9663, 0.3953], ["P", 0.5842, 0.373, 0.0228], ["P", 0.4678, 0.8559, 0.3342], ["O", 0.3098, 0.1834, 0.1257], ["O", 0.27, 0.589, 0.1708], ["P", 0.5858, 0.828, 0.6981], ["O", 0.6727, 0.5649, 0.267], ["O", 0.1801, 0.3596, 0.0592], ["O", 0.0966, 0.8748, 0.4651], ["Y", 0.9554, 0.1659, 0.3342], ["P", 0.2691, 0.9114, 0.9402], ["O", 0.1192, 0.4603, 0.2234], ["O", 0.7229, 0.8205, 0.9588], ["O", 0.7197, 0.2843, 0.4769], ["P", 0.3167, 0.1324, 0.0138], ["O", 0.4247, 0.4768, 0.7494], ["O", 0.3204, 0.4016, 0.2639], ["O", 0.5194, 0.3174, 0.1117], ["O", 0.6977, 0.0176, 0.2417], ["O", 0.6853, 0.3213, 0.9765], ["O", 0.306, 0.8218, 0.0192], ["O", 0.9508, 0.8911, 0.8515], ["O", 0.8714, 0.8468, 0.5271], ["P", 0.9687, 0.7156, 0.3083], ["O", 0.632, 0.1301, 0.7466], ["O", 0.8584, 0.643, 0.749], ["O", 0.697, 0.7917, 0.7384], ["O", 0.9747, 0.3949, 0.0777], ["P", 0.7479, 0.0905, 0.7721], ["O", 0.5005, 0.6363, 0.1685], ["O", 0.2679, 0.9726, 0.4752], ["O", 0.6968, 0.6808, 0.1052], ["O", 0.7205, 0.0214, 0.8967], ["O", 0.7811, 0.2167, 0.2891], ["P", 0.09, 0.7545, 0.5168], ["O", 0.291, 0.3966, 0.8913], ["O", 0.6267, 0.4914, 0.0738], ["O", 0.5394, 0.774, 0.4044], ["O", 0.9166, 0.8399, 0.3232], ["O", 0.2095, 0.7069, 0.5036], ["O", 0.2535, 0.0181, 0.0205], ["O", 0.5376, 0.9239, 0.7585], ["P", 0.6682, 0.4798, 0.3649], ["P", 0.7253, 0.9437, 0.9924], ["O", 0.9595, 0.0466, 0.196], ["P", 0.3744, 0.0485, 0.4683], ["O", 0.4154, 0.0674, 0.5825], ["O", 0.4222, 0.2697, 0.786], ["Y", 0.4271, 0.2409, 0.251], ["O", 0.0988, 0.0719, 0.4058], ["O", 0.175, 0.5039, 0.5624], ["O", 0.3639, 0.7976, 0.3097], ["O", 0.0659, 0.2616, 0.2128], ["O", 0.2338, 0.202, 0.9343], ["O", 0.8914, 0.7067, 0.0216], ["O", 0.0235, 0.0016, 0.0093], ["O", 0.1457, 0.8779, 0.9112], ["P", 0.6116, 0.5933, 0.1523], ["P", 0.774, 0.7014, 0.9989], ["P", 0.0737, 0.3645, 0.1445], ["Y", 0.8744, 0.8194, 0.7049], ["O", 0.5765, 0.1891, 0.3606], ["O", 0.6428, 0.3691, 0.3013], ["P", 0.848, 0.8988, 0.4178], ["Y", 0.5321, 0.5676, 0.6198], ["O", 0.8846, 0.6351, 0.2789], ["P", 0.19, 0.3243, 0.9339], ["O", 0.6809, 0.6838, 0.5206], ["P", 0.5925, 0.0004, 0.1862], ["O", 0.7882, 0.4674, 0.4095], ["O", 0.6714, 0.5398, 0.7335], ["O", 0.8243, 0.182, 0.8081], ["P", 0.6474, 0.7928, 0.4787], ["O", 0.5816, 0.5, 0.449], ["O", 0.859, 0.0201, 0.4088], ["P", 0.0468, 0.9639, 0.8818], ["O", 0.5352, 0.8831, 0.2286], ["O", 0.4975, 0.411, 0.9293], ["O", 0.4601, 0.9645, 0.404], ["O", 0.7973, 0.0013, 0.7023], ["O", 0.5046, 0.7347, 0.6775], ["O", 0.3531, 0.1438, 0.393], ["O", 0.372, 0.5808, 0.5182], ["Y", 0.8817, 0.3123, 0.9226], ["O", 0.825, 0.4078, 0.611], ["O", 0.2273, 0.5611, 0.3662], ["O", 0.8884, 0.1605, 0.0326], ["P", 0.777, 0.562, 0.7964], ["Y", 0.4563, 0.0822, 0.7697], ["P", 0.4125, 0.3843, 0.8298], ["O", 0.0836, 0.333, 0.8751], ["O", 0.0488, 0.7598, 0.6313], ["O", 0.0846, 0.0557, 0.8131], ["O", 0.6167, 0.9594, 0.0591], ["O", 0.4989, 0.0798, 0.1797], ["O", 0.7214, 0.8565, 0.3934], ["O", 0.0134, 0.6892, 0.4346], ["O", 0.6124, 0.8775, 0.5691], ["Y", 0.237, 0.7686, 0.1821]]}, "structure_after_r2scan": {"lattice_angstrom": [[11.895, 0.002, 0.224], [0.002, 12.219, -0.053], [0.224, -0.053, 12.011]], "sites_fractional": [["O", 0.4225, 0.124, 0.9572], ["O", 0.0758, 0.733, 0.2331], ["O", 0.2039, 0.925, 0.2816], ["P", 0.6917, 0.2588, 0.3433], ["P", 0.9226, 0.0649, 0.0683], ["O", 0.9367, 0.323, 0.4174], ["O", 0.8319, 0.9642, 0.0587], ["P", 0.2319, 0.4823, 0.2841], ["P", 0.2435, 0.5633, 0.5216], ["O", 0.3327, 0.946, 0.8518], ["P", 0.8401, 0.3786, 0.4785], ["O", 0.7183, 0.6264, 0.905], ["O", 0.831, 0.4631, 0.8409], ["P", 0.1664, 0.9614, 0.3956], ["P", 0.5761, 0.3796, 0.0247], ["P", 0.4677, 0.8531, 0.3437], ["O", 0.3042, 0.1908, 0.1295], ["O", 0.2695, 0.5859, 0.2288], ["P", 0.5859, 0.8243, 0.6945], ["O", 0.6673, 0.5721, 0.2599], ["O", 0.1783, 0.3683, 0.056], ["O", 0.104, 0.8654, 0.4607], ["Y", 0.9618, 0.161, 0.3265], ["P", 0.2663, 0.9154, 0.9532], ["O", 0.1118, 0.4549, 0.2312], ["O", 0.7302, 0.822, 0.9536], ["O", 0.7303, 0.2976, 0.4629], ["P", 0.3126, 0.1361, 0.0191], ["O", 0.4312, 0.4707, 0.7456], ["O", 0.3097, 0.3862, 0.2757], ["O", 0.5132, 0.3241, 0.1171], ["O", 0.6895, 0.0137, 0.2471], ["O", 0.6821, 0.3315, 0.9782], ["O", 0.3048, 0.8271, 0.03], ["O", 0.9514, 0.8845, 0.8556], ["O", 0.8746, 0.8575, 0.5273], ["P", 0.9686, 0.7246, 0.3029], ["O", 0.6371, 0.127, 0.7459], ["O", 0.8616, 0.6431, 0.7443], ["O", 0.6967, 0.79, 0.7366], ["O", 0.9686, 0.3949, 0.0862], ["P", 0.7533, 0.0902, 0.7749], ["O", 0.4888, 0.6456, 0.1748], ["O", 0.2675, 0.9712, 0.4802], ["O", 0.6838, 0.6878, 0.0979], ["O", 0.7164, 0.0206, 0.8974], ["O", 0.7877, 0.211, 0.278], ["P", 0.089, 0.7475, 0.5101], ["O", 0.2856, 0.3923, 0.8804], ["O", 0.6104, 0.5007, 0.0704], ["O", 0.5479, 0.7721, 0.4014], ["O", 0.9308, 0.8517, 0.3225], ["O", 0.2056, 0.6914, 0.4904], ["O", 0.2497, 0.0231, 0.0315], ["O", 0.534, 0.9195, 0.7546], ["P", 0.6758, 0.4845, 0.3537], ["P", 0.7268, 0.9428, 0.9912], ["O", 0.9703, 0.0489, 0.179], ["P", 0.3757, 0.0455, 0.4761], ["O", 0.4123, 0.0657, 0.5908], ["O", 0.4283, 0.2664, 0.7846], ["Y", 0.4229, 0.2377, 0.2555], ["O", 0.0971, 0.0624, 0.405], ["O", 0.1785, 0.5238, 0.6178], ["O", 0.3616, 0.7935, 0.3338], ["O", 0.0704, 0.2565, 0.2039], ["O", 0.2295, 0.2017, 0.9383], ["O", 0.888, 0.6963, 0.0172], ["O", 0.0135, 0.0401, 0.974], ["O", 0.1405, 0.8841, 0.9301], ["P", 0.6004, 0.6013, 0.1508], ["P", 0.7702, 0.7006, 0.9932], ["P", 0.0709, 0.364, 0.1462], ["Y", 0.8779, 0.8189, 0.7047], ["O", 0.5791, 0.2072, 0.3557], ["O", 0.6647, 0.3762, 0.2839], ["P", 0.8528, 0.9055, 0.4169], ["Y", 0.5339, 0.5645, 0.6142], ["O", 0.875, 0.6566, 0.2715], ["P", 0.1861, 0.3229, 0.9332], ["O", 0.6886, 0.6807, 0.5126], ["P", 0.5862, 0.9971, 0.1892], ["O", 0.7974, 0.4807, 0.3961], ["O", 0.6742, 0.5395, 0.7256], ["O", 0.8273, 0.1816, 0.814], ["P", 0.6554, 0.7892, 0.4741], ["O", 0.5861, 0.4943, 0.4419], ["O", 0.8561, 0.0255, 0.406], ["P", 0.049, 0.9602, 0.8703], ["O", 0.5229, 0.8823, 0.2292], ["O", 0.4889, 0.4087, 0.9313], ["O", 0.4658, 0.9605, 0.4151], ["O", 0.8089, 0.0023, 0.7061], ["O", 0.5056, 0.731, 0.6719], ["O", 0.358, 0.1386, 0.4002], ["O", 0.3695, 0.5678, 0.5157], ["Y", 0.8754, 0.3175, 0.9269], ["O", 0.8436, 0.4167, 0.5928], ["O", 0.197, 0.5034, 0.4099], ["O", 0.8675, 0.1704, 0.0433], ["P", 0.7779, 0.5622, 0.7905], ["Y", 0.4586, 0.0793, 0.7734], ["P", 0.4139, 0.3803, 0.8261], ["O", 0.0773, 0.3261, 0.8787], ["O", 0.0473, 0.7533, 0.6266], ["O", 0.0992, 0.0239, 0.7793], ["O", 0.6161, 0.9531, 0.0626], ["O", 0.4932, 0.0774, 0.182], ["O", 0.731, 0.854, 0.3887], ["O", 0.0067, 0.6906, 0.4284], ["O", 0.6189, 0.8726, 0.5666], ["Y", 0.2511, 0.7605, 0.1942]]}, "run_times": ["r²SCAN and HSE06 on the channel's crystal in our DFT code (8 atoms): 9 s on 16 vCPUs (AMD EPYC).", "melt, quench and vibrations of the glass with PET-MAD, 6 runs (112 atoms): 2,803 to 3,543 s each on 4 vCPUs (AMD EPYC).", "r²SCAN relaxation of the glass in our DFT code, 6 runs (112 atoms): 217 to 678 s each on 16 vCPUs (AMD EPYC).", "levels of the glass in our DFT code, once with HSE06 and twice with dielectric-dependent PBE0, 6 runs (112 atoms): 293 to 518 s each on 16 vCPUs (AMD EPYC, Intel Xeon).", "melt and quench of the insulator on the channel with PET-MAD, 10 runs (236 atoms): 594 to 3,563 s each on 16 vCPUs (AMD EPYC, Intel Xeon).", "r²SCAN relaxation of the stack in our DFT code, 10 runs (236 atoms): 132 to 321 s each on 16 vCPUs (AMD EPYC)."]}